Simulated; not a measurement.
{"formula": "K2Sn2S5", "space_group": "C2/c", "property": "formation and cohesive energy", "units": {"formation energy": "eV per atom", "cohesive energy": "eV per atom"}, "notes": ["These energies are for 0 K, without zero-point motion, and without spin–orbit coupling unless their method names it.", "The starting structure is a calculated one from the Materials Project, with 18 atoms in the primitive cell.", "A method without structure_from relaxed the crystal itself. Its time sums all of its runs on this crystal, with any search of magnetic orders. A method with structure_from starts from that ground state, whose runs its time leaves out, and so does one with relaxed_again_from, which then relaxes the crystal by its own method. Runs on elements and free atoms, which many crystals share, are mostly left out too. Machines differ, so like runs' times can differ severalfold. K-points are counted before symmetry."], "calculated": {"the local density approximation": [{"method": "LDA", "program": "our DFT code", "notes": ["Its PAW files were made for PBE, and in tests two programs' LDA formation energies typically differed by 0.01 eV per atom, and by 0.02 in oxides."], "values": {"formation energy": -0.809}, "vCPU_hours": 0.1, "longest_run": "Our DFT code, LDA single point (18 atoms, 24 k-points, spin-polarised): 13 s on 4 vCPUs (AMD EPYC)"}], "GGAs": [{"method": "BLYP", "program": "our DFT code", "values": {"formation energy": -0.765}, "vCPU_hours": 0.098, "longest_run": "Our DFT code, BLYP relaxation (18 atoms, 24 k-points, 7 steps): 17 s on 4 vCPUs (AMD EPYC)"}, {"method": "PBE", "program": "VASP 6.6.1", "values": {"formation energy": -0.765}}, {"method": "PBE", "program": "our DFT code", "values": {"formation energy": -0.769}, "vCPU_hours": 0.1, "longest_run": "Our DFT code, PBE relaxation (18 atoms, 24 k-points, 8 steps): 15 s on 4 vCPUs (AMD EPYC)"}, {"method": "PBEsol", "program": "our DFT code", "values": {"formation energy": -0.785}, "vCPU_hours": 0.084, "longest_run": "Our DFT code, PBEsol relaxation (18 atoms, 24 k-points, 6 steps): 13 s on 4 vCPUs (AMD EPYC)"}, {"method": "PBEsol", "program": "VASP 6.6.1", "values": {"formation energy": -0.783}}, {"method": "revPBE", "program": "our DFT code", "values": {"formation energy": -0.723}, "vCPU_hours": 0.081, "longest_run": "Our DFT code, revPBE relaxation (18 atoms, 24 k-points, 7 steps): 15 s on 4 vCPUs (AMD EPYC)"}, {"method": "RPBE", "program": "our DFT code", "values": {"formation energy": -0.72}, "vCPU_hours": 0.11, "longest_run": "Our DFT code, RPBE relaxation (18 atoms, 24 k-points, 7 steps): 15 s on 4 vCPUs (AMD EPYC)"}], "GGAs with dispersion forces": [{"method": "BEEF-vdW", "program": "VASP 6.6.1", "values": {"formation energy": -0.803}}, {"method": "optB86b-vdW", "program": "VASP 6.6.1", "values": {"formation energy": -0.839}}, {"method": "optB88-vdW", "program": "VASP 6.6.1", "values": {"formation energy": -0.864}}, {"method": "PBE+D3", "program": "our DFT code", "values": {"formation energy": -0.83}, "vCPU_hours": 0.1, "longest_run": "Our DFT code, PBE+D3 relaxation (18 atoms, 24 k-points, 7 steps): 15 s on 4 vCPUs (AMD EPYC)"}, {"method": "rev-vdW-DF2", "program": "VASP 6.6.1", "values": {"formation energy": -0.827}}, {"method": "revPBE+D3", "program": "our DFT code", "values": {"formation energy": -0.852}, "vCPU_hours": 0.18, "longest_run": "Our DFT code, revPBE+D3 single point with band energies (18 atoms, 24 k-points, bands at 51 k-points): 27 s on 16 vCPUs (Intel Xeon)"}, {"method": "rVV10", "program": "VASP 6.6.1", "values": {"formation energy": -0.821}}, {"method": "vdW-DF-cx", "program": "VASP 6.6.1", "values": {"formation energy": -0.822}}, {"method": "vdW-DF2", "program": "VASP 6.6.1", "values": {"formation energy": -0.846}}, {"method": "vdW-DF3-opt2", "program": "VASP 6.6.1", "values": {"formation energy": -0.826}}], "meta-GGAs": [{"method": "LAK", "program": "VASP 6.6.1", "values": {"formation energy": -0.929}}, {"method": "MS2", "program": "VASP 6.6.1", "values": {"formation energy": -0.873}}, {"method": "r²SCAN", "program": "our DFT code", "values": {"formation energy": -0.915, "cohesive energy": 3.47}, "vCPU_hours": 0.25, "longest_run": "Our DFT code, r²SCAN single point with band energies (18 atoms, 24 k-points, bands at 18 k-points): 20 s on 16 vCPUs (Intel Xeon)"}, {"method": "r²SCAN", "program": "VASP 6.6.1", "values": {"formation energy": -0.918, "cohesive energy": 3.45}}, {"method": "r²SCAN", "program": "ABINIT 10.8.3", "values": {"formation energy": -0.918}}, {"method": "r²SCAN+D3", "program": "our DFT code", "values": {"formation energy": -0.943}, "vCPU_hours": 0.23, "longest_run": "Our DFT code, r²SCAN+D3 relaxation (18 atoms, 24 k-points, 6 steps): 20 s on 16 vCPUs (Intel Xeon)"}, {"method": "r²SCAN+D4", "program": "our DFT code", "values": {"formation energy": -0.92}, "vCPU_hours": 0.24, "longest_run": "Our DFT code, r²SCAN+D4 relaxation (18 atoms, 24 k-points, 6 steps): 30 s on 16 vCPUs (Intel Xeon)"}, {"method": "r²SCAN+rVV10", "program": "our DFT code", "values": {"formation energy": -0.933, "cohesive energy": 3.62}, "vCPU_hours": 0.24, "longest_run": "Our DFT code, r²SCAN+rVV10 single point with band energies (18 atoms, 24 k-points, bands at 18 k-points): 21 s on 16 vCPUs (Intel Xeon)"}, {"method": "SCAN", "program": "VASP 6.6.1", "values": {"formation energy": -0.893}}, {"method": "r²SCAN+rVV10, corrected for spin–orbit coupling", "program": "our DFT code", "structure_from": "r²SCAN+rVV10", "spin_orbit_shift_from": {"formation energy": "r²SCAN+rVV10+SOC in our DFT code"}, "values": {"formation energy": -0.93}, "vCPU_hours": 0.049, "longest_run": "Our DFT code, r²SCAN+rVV10+SOC single point with band energies (18 atoms, 16 k-points, bands at 11 k-points): 11 s on 16 vCPUs (AMD EPYC)"}, {"method": "r²SCAN, corrected for spin–orbit coupling", "program": "our DFT code", "structure_from": "r²SCAN", "spin_orbit_shift_from": {"formation energy": "r²SCAN+SOC in our DFT code"}, "values": {"formation energy": -0.912}, "vCPU_hours": 0.053, "longest_run": "Our DFT code, r²SCAN+SOC single point with band energies (18 atoms, 16 k-points, bands at 10 k-points): 12 s on 16 vCPUs (AMD EPYC)"}], "hybrid functionals": [{"method": "B3LYP", "program": "our DFT code", "values": {"formation energy": -0.838}, "vCPU_hours": 0.73, "longest_run": "Our DFT code, B3LYP relaxation (18 atoms, 15 k-points, 7 steps): 53 s on 16 vCPUs (AMD EPYC)"}, {"method": "HSE06", "program": "our DFT code", "values": {"formation energy": -0.836}, "vCPU_hours": 0.7, "longest_run": "Our DFT code, HSE06 relaxation (18 atoms, 15 k-points, 7 steps): 39 s on 16 vCPUs (AMD EPYC)"}, {"method": "HSE06", "program": "VASP 6.6.1", "values": {"formation energy": -0.83}}, {"method": "HSE06+D3", "program": "our DFT code", "values": {"formation energy": -0.927}, "vCPU_hours": 0.63, "longest_run": "Our DFT code, HSE06+D3 relaxation (18 atoms, 15 k-points, 6 steps): 58 s on 16 vCPUs (Intel Xeon)"}, {"method": "HSEsol", "program": "our DFT code", "values": {"formation energy": -0.855}, "vCPU_hours": 2.0, "longest_run": "Our DFT code, HSEsol relaxation (18 atoms, 15 k-points, 5 steps): 5.4 min on 16 vCPUs (AMD EPYC)"}, {"method": "PBE0", "program": "our DFT code", "values": {"formation energy": -0.845}, "vCPU_hours": 0.71, "longest_run": "Our DFT code, PBE0 relaxation (18 atoms, 15 k-points, 7 steps): 58 s on 16 vCPUs (AMD EPYC)"}, {"method": "r²SCAN0", "program": "our DFT code", "values": {"formation energy": -0.931}, "vCPU_hours": 1.0, "longest_run": "Our DFT code, r²SCAN0 relaxation (18 atoms, 15 k-points, 7 steps): 2.4 min on 16 vCPUs (Intel Xeon)"}, {"method": "r²SCANh", "program": "our DFT code", "values": {"formation energy": -0.922}, "vCPU_hours": 0.68, "longest_run": "Our DFT code, r²SCANh relaxation (18 atoms, 15 k-points, 6 steps): 79 s on 16 vCPUs (Intel Xeon)"}, {"method": "HSE06, corrected for spin–orbit coupling", "program": "our DFT code", "structure_from": "HSE06", "spin_orbit_shift_from": {"formation energy": "r²SCAN+SOC in our DFT code"}, "values": {"formation energy": -0.833}, "vCPU_hours": 0.45, "longest_run": "Our DFT code, HSE06+SOC single point with band energies (18 atoms, 9 k-points, bands at 1 k-point): 45 s on 32 vCPUs (AMD EPYC)"}]}, "without_a_value": [{"methods": ["AM05 in VASP"], "why": "It ran, and gave no value of this that we count. Its report says: Elemental S couldn't be calculated in AM05, so there is no formation energy."}, {"methods": ["revTPSS in VASP"], "why": "Our set-up doesn't run it."}, {"methods": ["r²SCAN-L in VASP"], "why": "Our set-up doesn't run it."}, {"methods": ["OFR2 in VASP"], "why": "Our set-up doesn't run it."}]}